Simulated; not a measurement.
{"title": "A matched pair for the selective deposition of Ru: Ru(EtCp)₂, with BuSH as the inhibitor, on Ru(0001) and on H-terminated SiC", "precursor": "Ru(EtCp)₂ [bis(ethylcyclopentadienyl)ruthenium]", "inhibitor": "BuSH [butanethiol]", "co-reactant": "H₂ [hydrogen]", "series": ["Selective deposition: Ru(EtCp)₂ [bis(ethylcyclopentadienyl)ruthenium], after BuSH [butanethiol], on two surfaces. The first is bare Ru(0001), and the second is each member in turn"], "method": "Plane-wave PAW DFT, on periodic slabs. Learned potentials quenched any glass and proposed the poses and paths, and r²SCAN+rVV10 refined the lowest, so it gives the structures, bond lengths and charges. The other functionals' energies are single points on those structures, with hybrids only where the slab has a gap. A lower pose or path may exist, and only a few sorts of first reaction were searched. On a layer those were up to three sorts at what is left of the surface, and one attack on the inhibitor.", "known_errors": "Such calculations failed our test of whether they predict a measured selectivity. A kinetic rule, which we fixed beforehand, turned their energies into a call of growth on one surface, on the other, or with no selectivity. It was right for 22 of 50 published cases (44%), where always saying “no selectivity” is right for 25. Of the 25 selective cases it got 6 and had 3 backwards, and it called 9 of the other 25 selective. Where all the functionals agreed it was right for 19 of 38. On 24 further cases it got 11, as does that same guess. This tests the slabs, the energies and that rule together, and says nothing of any one energy's accuracy. The simpler comparisons of rates that are given here weren't tested themselves, and neither they nor the methods' agreement should be read as a forecast of whether or where a film grows. Each surface is one small, ideal patch, which is taken to stay as it is. A rate is that of the most reactive site that was found, however scarce, so a face with few such sites can seem as reactive as one with many. Steps, grain boundaries, dirt, later reactions, the precursor's decomposition in the gas and the growth of nuclei are left out, so a ratio of first steps' rates isn't a film's selectivity. This method's transition states missed our check against measurements: r²SCAN+rVV10 put 18 of 19, mostly of small molecules on silicon and metals, lower against the gas than experiments do, and was off by 0.38 eV on average (76% of their mean size, or 3.7 decades in a rate at 250 °C), and rev-vdW-DF2 by 0.30 eV (59%). A second check judged r²SCAN+rVV10's mean errors by pass marks that we fixed beforehand. Its measurements are mostly of small molecules, and its desorptions mostly of weakly bound ones, near 200 K. The 55 free-energy barriers to desorption from metals were 22% off, mostly too high, which passes, but is no better than guessing one value for all (rev-vdW-DF2 was 30% off, mostly too low, and misses). Without Au and Ag r²SCAN+rVV10's error is 32%, which would miss. The 31 on bare oxides and graphite were 18% off, which passes (rev-vdW-DF2 was 29% off, and misses). The 20 prefactors of desorption were 1.5 decades off, mostly too high, which only just passes, but is no better than guessing one value for all. The 16 free-energy barriers to a first reaction on metals were 26% off, mostly too low, which misses (rev-vdW-DF2 was 26% off, mostly too low, and misses). The 14 free-energy barriers to a layer's decomposition on metals were 51% off, mostly too high, which misses, and is no better than guessing one value for all (rev-vdW-DF2 was 50% off, and misses). The worst was four times too high, in a perfect layer that left its fragments no free site, and 3 more layers gave no value. The 10 chances that a precursor reacts at a collision were 4.2 decades off, too high in 8, which misses, and is no better than guessing one value for all (rev-vdW-DF2 was 4.0 decades off, too high in 8, and misses). About half of those references are our estimates from the dose that saturates a face, whereas the calculation is for its best site. The 12 chances that H₂ or CH₄ reacts at a collision with a metal were 1.6 decades off, too high in 12, which passes (rev-vdW-DF2 was 1.0 decades off, too high in 10, and passes). The 43 full layers' densities were 27% off, which misses. On metals the outcome was right for 42 of 43 molecules that react on heating, and 18 of 27 that leave whole, which misses. Another 5 of its slowest cases hadn't ended. No rate was checked for a precursor of Mo, Ru or Hf, on a native oxide, or for any precursor on a layer.", "definitions": "Energies are electronic ones, in eV, with no zero-point term. A binding energy, a top and a reaction energy count from the surface and the molecule apart, and are negative where they lie lower. A reaction's top is its highest saddle, or what stands in for one, and its products may lie higher still. Its barrier is that top above the whole molecule's bound state, as it's given. No barrier was searched between that state and the gas or a path's start, so the desorption barrier is taken as the binding's size. A reaction's values are those of the site where its path was followed, and its product may lie lower at another. A table of the fastest reaction's rates takes each method's own fastest at each temperature. But on a layer each reaction's way in from the gas was followed too, and gives the top where it's the harder step. A layer's loss counts from the intact layer, with any co-reactant apart. It's that of one of the better-held molecules, so a weaker one may go sooner, and the last ones later. A method that has no value for it is given r²SCAN+rVV10's in the fates. Those and the uptakes are a freshly dosed layer's, before any co-reactant. A star marks what is bound to the surface, and ·H a molecule or ligand that has taken up a hydrogen.", "rates": {"about": "Rates are by transition-state theory, from each named method's energies on r²SCAN+rVV10's structures, with a value for each temperature. The spread is the range of the methods' logarithms. rev-vdW-DF2 and optB88-vdW are close kin, so their agreement shows little. Gases are ideal, with their translation, rigid rotation, symmetry number and spin. Calculated vibrations are r²SCAN+rVV10's harmonic ones, of the whole molecule and of the surface's light atoms that it engages. A small imaginary one counts as real, and any under 50 cm⁻¹ is raised to that. Estimated vibrations come from a rule of ours, which turns a gas's rigid motions into soft vibrations and is fitted to calculated ones, so their prefactors are only typical ones. On 919 calculated states, most of them outside that fit, it misses the free energy's thermal part by 12% on average (about 13-fold in a rate at 280 °C), and by far more with bulky ligands, so it's shifted to match a like calculated state where there is one. For a bulky precursor that is bonded or reacting on an insulator's layer, that shift instead comes from fits of ours to how tightly its structure is held, made on about 4,000 calculated states. With each face left out in turn, they miss those states' thermal part by 5% on average (about threefold in a rate at 250 °C). They're less sure in the most crowded states, and at a top that is no saddle. On a conductor's layer the same fits are used, and are less sure, since they were made on insulators. They're corrected there by half of their mean miss on the clean face, for that precursor or else for others. Every site is taken to cover 0.2 nm², to match the calculated one, to ignore its neighbours and to trap each molecule that strikes it while it's empty. Desorption follows from that by detailed balance. “At once” marks a constant over kT/h, about 10¹³ s⁻¹, where this theory fails and no spread is given. A reaction's rate is how fast an unreacted site is converted for good, if that were its only reaction. A product can fall back until its by-product leaves, or until a further step uses it up, which is assumed to take a second. Only the time that a site spends unreacted is counted, so a rate can exceed that step's. A layer's group that leaves as a molecule counts as lost only once it's in the gas. An H atom that splits off an arriving molecule on a metal is assumed not to return. The rate includes the wait for a molecule, so it can't exceed the collisions, and methods that all reach that limit may still differ on the barrier. Tunnelling, other conformers and a weakly bound molecule's free gliding are left out, so the spread isn't the whole error. These are single steps on an ideal face, and not rates of growth.", "celsius": [150, 250, 350], "pressures_Pa": {"precursor": 10, "inhibitor": 100, "co-reactant": 100}}, "surfaces": {"Ru(0001)": {"is": "bare Ru(0001)", "work_function_eV": {"r²SCAN+rVV10": 5.15}}, "H-terminated SiC": {"is": "4H-SiC(0001), with one H on each top Si atom", "note": "It ends on a hexagonally stacked bilayer, which is one of this polytype's two sorts of terrace.", "slab's_band_edges_from_the_vacuum_eV": {"r²SCAN+rVV10": {"highest_filled": -6.14, "lowest_empty": -3.3}, "HSE06-D3(BJ)": {"highest_filled": -6.51, "lowest_empty": -3.08}}}}, "precursor_on_the_clean_surfaces": {"Ru(0001)": {"cell": "1.01 nm², 64 atoms before the gas, 3×3 k-points and 510 eV", "doubts": ["Some of these results are doubtful; see the notes after them."], "whole_molecule": {"held_by": "3 bonds between its Ru and the face's Ru and 5 bonds between its C and the face's Ru", "shortest_distances_Å": {"its Ru to the face's Ru": 2.56, "its C to the face's Ru": 2.14}, "its_most_stretched_bond": "Ru–C, by 114%", "bader_charge_of_the_bound_molecule_e": -0.38, "binding_energy_eV": {"r²SCAN+rVV10": -3.15, "rev-vdW-DF2": -2.7, "optB88-vdW": -2.62, "spread": "0.53 eV (17%)"}, "vibrations": "calculated", "desorption": {"log10_prefactor_per_second_at_250_C": 18.1, "log10_rate_constant_per_second": {"r²SCAN+rVV10": [-20.3, -13.0, -8.0], "rev-vdW-DF2": [-15.0, -8.6, -4.3], "optB88-vdW": [-14.0, -7.9, -3.7], "spread": [6.3, 5.1, 4.3]}}}, "fastest_reaction_by_r²SCAN+rVV10_at_250_C": {"equation": "Ru(EtCp)₂ → C₁₄H₁₇Ru* + H*, by C–H scission", "doubts": ["Its top is the highest structure on the lowest way through all that DFT's search calculated, and may be no true saddle.", "Some of these results are doubtful; see the notes after them."], "sort": "scission of one of its C–H bonds", "lengths_at_its_top_Å": {"C–H, parting": 1.44}, "bader_charge_of_the_gas's_atoms_at_its_end_e": -0.59, "reaction_energy_eV": {"r²SCAN+rVV10": -3.94, "rev-vdW-DF2": -3.44, "optB88-vdW": -3.31, "spread": "0.63 eV (16%)"}, "vibrations": "calculated", "log10_prefactor_per_second_at_250_C": 13.0, "notes_on_the_results": {"doubts": ["An approximate top stands in for its transition state, so its rate is rough.", "On its path the molecule comes near its periodic image, so the values include that contact."]}}, "other_reactions": [{"equation": "Ru(EtCp)₂ → Ru(EtCp)* + EtCp*", "no_result": "DFT followed it, but its top, its product or its rate was unsound, so its values are left out. As calculated it wasn't clearly faster than those that are given, though it might be."}], "notes_on_the_results": {"doubts": ["The bound molecule comes within 2.3 Å of its periodic image, so its energy includes that contact.", "The bound molecule has a bond far longer than in the gas (Ru–C, by 114%), so it's only loosely called whole. Its binding, and the barriers that count from it, are those of a molecule that has already opened or partly come apart."]}}, "H-terminated SiC": {"cell": "0.98 nm², 120 atoms before the gas, 1×1 k-points and 510 eV", "doubts": ["Some of these results are doubtful; see the notes after them."], "whole_molecule": {"held_by": "no bond or hydrogen bond, going by distances", "shortest_distances_Å": {"its H to the face's H": 2.26}, "bader_charge_of_the_bound_molecule_e": -0.02, "binding_energy_eV": {"r²SCAN+rVV10": -0.61, "rev-vdW-DF2": -0.63, "optB88-vdW": -0.88, "HSE06-D3(BJ)": -0.83, "ωB97M-V": -0.77, "spread": "0.27 eV (44%)"}, "vibrations": "calculated", "desorption": {"log10_prefactor_per_second_at_250_C": 16.8, "log10_rate_constant_per_second": {"r²SCAN+rVV10": [10.7, 11.9, 12.7], "rev-vdW-DF2": [10.5, 11.8, 12.6], "optB88-vdW": [7.5, 9.3, 10.5], "HSE06-D3(BJ)": [8.2, 9.8, 10.9], "ωB97M-V": [8.8, 10.4, 11.4], "spread": [3.2, 2.6, 2.2]}}}, "fastest_reaction_by_r²SCAN+rVV10_at_250_C": {"equation": "Si–H* + Ru(EtCp)₂ → Si–Ru(EtCp)* + EtCpH", "doubts": ["Some of these results are doubtful; see the notes after them."], "sort": "exchange of its EtCp with the face's Si–H", "lengths_at_its_top_Å": {"Si–H, parting": 3.46, "H–C, forming": 1.12, "Ru–Si, forming": 2.66}, "reaction_energy_with_the_by_product_in_the_gas_eV": {"r²SCAN+rVV10": 1.59, "rev-vdW-DF2": 1.48, "optB88-vdW": 1.43, "HSE06-D3(BJ)": 1.34, "spread": "0.25 eV (16%)"}, "vibrations": "calculated", "log10_prefactor_per_second_at_250_C": 12.6, "notes_on_the_results": {"doubts": ["Another proposed path, which might be lower, came to nothing in DFT.", "One of its bonds parts where no saddle was located, so its saddle is that of another stage.", "Its saddle is very loose, or another motion's."]}}, "notes_on_the_results": {"doubts": ["The bound molecule comes within 2.7 Å of its periodic image, so its energy includes that contact."]}}}, "inhibitor_on_the_clean_surfaces": {"Ru(0001)": {"cell": "1.01 nm², 64 atoms before the gas, 3×3 k-points and 510 eV", "whole_molecule": {"held_by": "2 bonds between its S and the face's Ru", "shortest_distances_Å": {"its S to the face's Ru": 2.3}, "bader_charge_of_the_bound_molecule_e": -0.01, "binding_energy_eV": {"r²SCAN+rVV10": -2.08, "rev-vdW-DF2": -1.77, "optB88-vdW": -1.71, "spread": "0.37 eV (18%)"}, "vibrations": "calculated", "desorption": {"log10_prefactor_per_second_at_250_C": 18.3, "log10_rate_constant_per_second": {"r²SCAN+rVV10": [-5.8, -1.2, 1.9], "rev-vdW-DF2": [-2.1, 1.8, 4.5], "optB88-vdW": [-1.4, 2.4, 4.9], "spread": [4.4, 3.6, 3.0]}}}, "fastest_reaction_by_r²SCAN+rVV10_at_250_C": {"equation": "BuSH → SBu* + H*, by S–H scission", "sort": "scission of its S–H bond", "lengths_at_its_top_Å": {"S–H, parting": 1.4}, "bader_charge_of_the_gas's_atoms_at_its_end_e": -0.54, "reaction_energy_eV": {"r²SCAN+rVV10": -3.55, "rev-vdW-DF2": -3.14, "optB88-vdW": -3.02, "spread": "0.53 eV (15%)"}, "vibrations": "calculated", "log10_prefactor_per_second_at_250_C": 12.3}, "other_reactions": [{"equation": "BuSH → C₄H₉S* + H*, by C–H scission", "doubts": ["Some of these results are doubtful; see the notes after them."], "r²SCAN+rVV10": {"reaction_energy_eV": -2.51}, "notes_on_the_results": {"doubts": ["Its reaction energy is that of a lower form of the product, to which no way was calculated."]}}]}, "H-terminated SiC": {"cell": "0.98 nm², 120 atoms before the gas, 1×1 k-points and 510 eV", "whole_molecule": {"held_by": "no bond or hydrogen bond, going by distances", "shortest_distances_Å": {"its H to the face's H": 2.28}, "bader_charge_of_the_bound_molecule_e": -0.01, "binding_energy_eV": {"r²SCAN+rVV10": -0.37, "rev-vdW-DF2": -0.37, "optB88-vdW": -0.51, "HSE06-D3(BJ)": -0.5, "ωB97M-V": -0.46, "spread": "0.14 eV (38%)"}, "vibrations": "calculated", "desorption": {"log10_rate_constant_per_second": {"r²SCAN+rVV10": ["at once", "at once", "at once"], "rev-vdW-DF2": ["at once", "at once", "at once"], "optB88-vdW": [11.6, 12.6, "at once"], "HSE06-D3(BJ)": [11.8, 12.7, "at once"], "ωB97M-V": [12.2, 13.0, "at once"]}}}, "fastest_reaction_by_r²SCAN+rVV10_at_250_C": {"equation": "Si–H* + BuSH → Si–SBu* + H₂", "sort": "coupling of its S–H with the face's Si–H, which frees H₂", "lengths_at_its_top_Å": {"Si–H, parting": 1.77, "S–H, parting": 1.51, "H–H, forming": 1.11, "S–Si, forming": 2.54}, "reaction_energy_with_the_by_product_in_the_gas_eV": {"r²SCAN+rVV10": -0.49, "rev-vdW-DF2": -0.49, "optB88-vdW": -0.58, "HSE06-D3(BJ)": -0.61, "ωB97M-V": -0.53, "spread": "0.12 eV (24%)"}, "desorption_barrier_of_the_by_product_eV": {"r²SCAN+rVV10": 0.04, "rev-vdW-DF2": 0.05, "optB88-vdW": 0.07, "HSE06-D3(BJ)": 0.06, "ωB97M-V": 0.06, "spread": "0.03 eV"}, "vibrations": "calculated", "log10_prefactor_per_second_at_250_C": 11.8}}}, "inhibitor_layers": {"Ru(0001)": {"form": "a layer of C₄H₉S from BuSH, held by S–Ru bonds (BuSH → C₄H₉S* + ½ H₂)", "molecules_in_the_cell": 9, "molecules_per_nm2": 5.7, "height_Å": 7.7, "bonds_to_the_face": {"S–Ru": {"for_each_molecule": 2.8, "mean_Å": 2.37}}, "share_of_the_face_hidden_from_above": 0.99, "widest_opening_from_above_Å": 0.2, "widest_opening_with_one_missing_Å": 2.3, "energy_of_adding_the_first_eV": {"r²SCAN+rVV10": -2.93, "rev-vdW-DF2": -2.64, "optB88-vdW": -2.6, "spread": "0.33 eV (11%)"}, "loss_by_heat": {"equation": "C₄H₉S* → C₄H₉* + S*", "doubts": ["Some of these results are doubtful; see the notes after them."], "reaction_energy_eV": {"r²SCAN+rVV10": 0.16, "rev-vdW-DF2": 0.11, "optB88-vdW": 0.09, "spread": "0.07 eV (44%)"}, "vibrations": "calculated and estimated", "log10_rate_of_crossing_its_top_per_molecule_per_second": {"r²SCAN+rVV10": [4.7, 6.3, 7.4], "rev-vdW-DF2": [5.4, 6.8, 7.8], "optB88-vdW": [5.0, 6.5, 7.6], "spread": [0.7, 0.5, 0.4]}, "notes_on_the_results": {"doubts": ["By r²SCAN+rVV10 at 250 °C its product mostly falls back, so its rate of crossing is an upper limit on its decomposing by this path.", "In C₄H₉S* → C₄H₉* + S* nothing was followed to the gas. Its products were reached by no joined path, and may still lie far above their lowest places. So the molecule may decompose nearly as fast as it crosses that top.", "Its reaction energy is that of a lower form of the product, to which no way was calculated.", "The layer is crowded, in that its weakest molecule gains 1.0 eV less than a lone one in r²SCAN+rVV10. Any one molecule's loss can relieve that, so a fast loss may only thin the layer.", "Some states of C₄H₉S* → C₄H₈ + SH* were found at another of the layer's molecules than its first path, so the atoms that are listed for those may be a bystander's."]}}, "loss_by_H₂": {"equation": "C₄H₉S* + H₂ → BuSH + H*", "doubts": ["Some of these results are doubtful; see the notes after them."], "note": "In r²SCAN+rVV10 its top is crossed far faster than this, and the rate is set by the escape of what leaves.", "reaction_energy_with_the_by_product_adsorbed_eV": {"r²SCAN+rVV10": 0.46, "rev-vdW-DF2": 0.58, "optB88-vdW": 0.65, "spread": "0.19 eV (41%)"}, "reaction_energy_with_the_by_product_in_the_gas_eV": {"r²SCAN+rVV10": 1.57, "rev-vdW-DF2": 1.49, "optB88-vdW": 1.74, "spread": "0.25 eV (16%)"}, "vibrations": "calculated", "log10_rate_per_molecule_per_second": {"r²SCAN+rVV10": [-9.5, -5.2, -2.9], "rev-vdW-DF2": [-7.8, -4.5, -2.4], "optB88-vdW": [-10.8, -6.9, -4.3], "spread": [3.0, 2.4, 1.9]}, "notes_on_the_results": {"doubts": ["Another proposed path, which might be lower, came to nothing in DFT.", "A stretch of its way has no located saddle, and a higher one may lie there.", "Its saddle is very loose, or another motion's.", "This is of H₂'s binding. No bound state of the whole molecule was found.", "The layer is crowded, in that its weakest molecule gains 1.0 eV less than a lone one in r²SCAN+rVV10. Any one molecule's loss can relieve that, so a fast loss may only thin the layer."]}}}, "H-terminated SiC": {"no_layer": "No layer was built, since by r²SCAN+rVV10 the whole molecule leaves within a second even at 100 °C, and no reaction that was found would leave a lasting product within an hour at 1 kPa and up to 400 °C."}}, "precursor_on_a_full_layer": {"Ru(0001)": {"note": "These take the layer as given, though r²SCAN+rVV10 doesn't show it to stay at 150 or 250 or 350 °C.", "not_searched": ["The clean face's reaction Ru(EtCp)₂ → Ru(EtCp)* + EtCp* wasn't searched here."], "whole_molecule": {"held_by": "no bond or hydrogen bond, going by distances", "shortest_distances_Å": {"its H to an inhibitor's H": 2.16}, "height_of_its_Ru_above_the_undisturbed_layer's_highest_heavy_atom_Å": 3.6, "bader_charge_of_the_bound_molecule_e": 0.01, "binding_energy_eV": {"r²SCAN+rVV10": -0.57, "rev-vdW-DF2": -0.49, "optB88-vdW": -0.75, "spread": "0.26 eV (46%)"}, "vibrations": "estimated", "desorption": {"log10_rate_constant_per_second": {"r²SCAN+rVV10": [12.7, "at once", "at once"], "rev-vdW-DF2": ["at once", "at once", "at once"], "optB88-vdW": [10.7, 12.1, 13.1]}}}}}, "comparison": {"about": "These are calculated steps on ideal slabs, and no forecast of whether or where a film grows, even where the methods agree. A rule that we built on such steps called 22 of 50 published cases of selective deposition rightly (44%), where always saying “no selectivity” gets 25. What follows comes from the same states as the rates above. The precursor's uptake is how often an empty site gains it for at least a second. Where the bound molecule stays that long, every collision is assumed to count, less any that a calculated saddle before that state turns back. Otherwise it's the collisions times the chance of its likeliest reaction that leaves its central atom there. It has a range where a product can fall back or carry that atom off, or where the whole molecule, if it ignored its neighbours, would fill most sites but leaves within a second, as the further step that uses that state up takes a second or no time. Where r²SCAN+rVV10 has a by-product leave within that second, its calculated exit is the further step, and gives no range. By our own criterion the inhibitor stays where a lone molecule takes the layer's form within 100 s at 100 Pa, and then can't return to the gas within a second. A form that loses an H to a metal, or an acidic one to a bare metallic nitride's N or a metal's adsorbed O (whose hop to the metal is assumed), stays instead unless it's over 0.2 eV uphill in free energy, with that H adsorbed or gone as H₂ at 0.1 Pa, and always where we lack the H's energy. The layer is then taken to be complete, unless heat removes one of its molecules, or takes one over the top of a scission on a metal (other than a β hydrogen's), within a second, which may only thin it, and the precursor then has no rate. Nor has it where a form that wouldn't last crosses such a top, or loses one of two fragments other than H, sooner than it returns to the gas. Otherwise, where no form stays the surface is taken to be clean, though a few molecules may still break there, and where only another form does, whose layer wasn't calculated, the precursor has no rate. A layer is full by our own cut-off on what a further molecule gains, and a missing molecule's site is as it was before the inhibitor came. Further bonds, cross-links and reactions of a molecule's leftover ligands are left out, and only a few sorts of loss were searched. A form that has given off a by-product is assumed not to return, though on a hydroxylated oxide it might, by taking a neighbouring OH's proton.", "the_inhibitor's_fate": {"Ru(0001)": {"r²SCAN+rVV10": ["thins or decomposes", "thins or decomposes", "thins or decomposes"], "rev-vdW-DF2": ["thins or decomposes", "thins or decomposes", "thins or decomposes"], "optB88-vdW": ["thins or decomposes", "thins or decomposes", "thins or decomposes"]}, "H-terminated SiC": {"r²SCAN+rVV10": ["reacts too slowly to stay", "reacts too slowly to stay", "reacts too slowly to stay"], "rev-vdW-DF2": ["reacts too slowly to stay", "reacts too slowly to stay", "reacts too slowly to stay"], "optB88-vdW": ["reacts too slowly to stay", "reacts too slowly to stay", "reacts too slowly to stay"], "HSE06-D3(BJ)": ["reacts too slowly to stay", "reacts too slowly to stay", "reacts too slowly to stay"], "ωB97M-V": ["reacts too slowly to stay", "reacts too slowly to stay", "reacts too slowly to stay"]}}, "log10_of_the_precursor's_uptake_on_Ru(0001)_over_that_on_H-terminated SiC": {"without the inhibitor": {"r²SCAN+rVV10": [38.4, 31.9, 27.5], "rev-vdW-DF2": [37.3, 31.0, 26.7], "optB88-vdW": [33.5, 27.9, 24.1], "spread": [4.9, 4.0, 3.4]}}, "at_250_C": {"the inhibitor": "By r²SCAN+rVV10, on Ru(0001) the inhibitor thins or decomposes, and on H-terminated SiC it reacts too slowly to stay. On Ru(0001) heat breaks up a better-held molecule of the layer in very roughly 10^-6 s (C₄H₉S* → C₄H₉* + S*, +0.2 eV), though its fragments may rejoin. What that leaves can differ from the calculated gap.", "without the inhibitor": "By r²SCAN+rVV10, on Ru(0001) the precursor binds by 3.2 eV and stays, and is assumed to be taken up at every collision, which is an upper limit, as any barrier on its way in is left out. On Ru(0001) its bound state already has a bond far longer than in the gas, and so is partly reacted. On H-terminated SiC the precursor is taken up by reacting (Si–H* + Ru(EtCp)₂ → Si–Ru(EtCp)* + EtCpH), at under 10^-10 s⁻¹. On H-terminated SiC part of that reaction's way has no calculated top, so the rate may be too high. On H-terminated SiC that reaction may have an easier way than the one that is given, so the rate may be too low. Its calculated uptake is at least tenfold faster on Ru(0001) by all 3 methods."}}, "run_times": {"about": "Measured hours of all the calculations that this pair draws on, most of which other records share. A card is a GPU.", "programs": ["dft", "dft", "PET-MAD-S 1.6.0", "dft-python", "simple-dftd3 1.7"], "r²SCAN+rVV10": {"core_hours": 2517.4, "card_hours": 0.26}, "rev-vdW-DF2": {"core_hours": 218.34}, "optB88-vdW": {"core_hours": 266.47}, "HSE06-D3(BJ)": {"core_hours": 9.97}, "ωB97M-V": {"core_hours": 24.59, "card_hours": 0.01}, "searches, and other runs": {"core_hours": 810.22, "card_hours": 0.22}}}